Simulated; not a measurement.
{"formula": "HfTi6In5", "space_group": "Immm", "property": "altermagnetism and spin splitting", "method": {"name": "r²SCAN", "program": "The DFT code and BoltzTraP2 26.3.1", "known_error": "Its classing of a given order agreed with a second analysis for all 137 antiferromagnets in our tests, and r²SCAN overstated the largest splitting by 40% in the one metal that we set against photoemission (Yang et al., arXiv:2405.12575)."}, "notes": ["The remaining notes are on the crystal's structure and ground state.", "r²SCAN can give a metal moments that are too large, or that the real one lacks, and can choose the wrong order."], "caution": "Some of these results are doubtful; see the notes after them.", "values": {"is_altermagnet": true, "largest_spin_moment_within_a_sphere_μB": 1.08, "wave_type": "d", "mean_splitting_in_the_top_1_eV_of_filled_states_eV": 0.044, "mean_splitting_in_the_bottom_1_eV_of_empty_states_eV": 0.041, "largest_splitting_in_those_filled_states_eV": 0.223, "largest_spin_polarisation_of_a_current_percent": 20, "is_clearly_below_other_sorts_of_order": false, "best_other_order_less_best_altermagnet_meV_per_magnetic_atom": 0.3}, "structure": {"cell": {"a": 4.226, "b": 8.6, "c": 12.84}, "sites": [["Hf", "2a", 0, 0, 0], ["Ti", "4h", 0, 0.2526, 0.5], ["Ti", "8l", 0, 0.2493, 0.1669], ["In", "2d", 0.5, 0, 0.5], ["In", "4i", 0, 0, 0.332], ["In", "4j", 0.5, 0, 0.1641]], "relaxed_in": "r²SCAN", "starting_structure": "a calculated one from the Alexandria database"}, "ground_state": {"method": "r²SCAN", "program": "dft", "energy_above_hull_meV_per_atom": 35, "magnetic_order": "antiferromagnetic", "kind_of_order_is_decided_in_this_method": false}, "notes_on_the_results": {"notes": ["In the calculated order, spins are opposed in half of the Ti1–Ti2 pairs at 3.01 Å and in none of the Ti1–Ti1 pairs at 4.23 Å. An element's sites are numbered as they come in the structure. The real crystal's pattern can be another.", "It is an altermagnet, of d-wave type. No translation or inversion takes one spin's atoms to the other's, but a twofold rotation does. So the two spins' bands are split, with a sign that changes across two surfaces through Γ. Of the orders that were searched, the best that isn't an altermagnet lies within 4 meV per Ti of it, which is too close to rank. That compares the best order of each sort on the structure and k-points of the search's rougher runs, and so leaves out what each gains by relaxing. An order that alternates from cell to cell is no altermagnet. For each of the 4 distinct ways to double the cell, the one that is most like this order was also run, with no atom moved from this order's own relaxed structure. The lowest of those, which alternates across the (001) planes, lies within 4 meV per Ti of it, which is too close to rank. The energy that is given for the best other order counts the lowest of the doubled cells too.", "The splittings leave out spin–orbit coupling, and are between each band and the same band of the other spin at its k-point. A mean splitting is over a mesh of 1,009 k-points that is skewed to keep off the planes where symmetry allows no splitting. The largest splitting found in the top 1 eV of the filled states is 0.22 eV, between −0.21 and +0.02 eV from the Fermi level, at a point near k = (0, 0.38, 0.33). Bands are paired in order of energy, which understates a splitting where they cross. By BoltzTraP2, at 300 K and with one relaxation time for both spins, a current is polarised by up to 20%, one way roughly along [0 3 2] and the other way roughly along [0 3 −2]. Here k is in the reciprocal axes of the conventional cell.", "The remaining notes are on the crystal's structure and ground state.", "The magnetic order is undecided, since the lowest states are too close to rank with confidence.", "In its magnetic order, a distortion shifts atoms by up to 0.02 Å, which is averaged out in the structure that is given."]}, "run_times": {"this_property": ["r²SCAN single point with band energies (12 atoms, 400 k-points, bands at 504 k-points, spin-polarised): 2.3 min on 16 vCPUs (AMD EPYC).", "BoltzTraP2, band interpolation and Boltzmann transport for one spin (12 atoms, 8 bands, 238 irreducible k-points): 2 s on 16 vCPUs (Intel Xeon).", "r²SCAN single point, 5 runs (spin-polarised): from 44 s (12 atoms, 288 k-points) to 11 min (24 atoms, 144 k-points) on 16 vCPUs (AMD EPYC), summing to 22 min.", "Together these used 6.5 vCPU-hours."]}}